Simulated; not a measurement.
{"formula": "YB6", "space_group": "Pm-3m", "property": "the elastic constants, and the bulk, shear and Young's moduli", "method": {"name": "small strains, starting from the crystal as relaxed in r²SCAN", "program": "VASP 6.6.1", "run_in": "r²SCAN", "as_run": ["VASP strained the relaxed crystal, in r²SCAN."], "in_general": "The cell is strained slightly along each independent direction, its atoms are relaxed, and the elastic constants are read from the stresses, in the ground state's own method and magnetic order. The moduli are Hill's means for a dense polycrystal at 0 K. They say how a perfect crystal gives at first, and nothing of when it yields or breaks. Our DFT code, VASP or ABINIT gives the forces and stresses, and our own scripts fit the constants to them. Outside our DFT code they also relax the atoms, and they correct VASP's stress for its cutoff."}, "notes": ["VASP strained the relaxed crystal, in r²SCAN."], "caution": "Some of these results are doubtful; see the notes after them.", "structure": {"cell": {"a": 4.089}, "sites": [["Y", "1a", 0, 0, 0], ["B", "6f", 0.1988, 0.5, 0.5]], "relaxed_in": "r²SCAN", "starting_structure": "a calculated one from the Materials Project"}, "values": {"bulk_modulus_in_GPa": 179, "shear_modulus_in_GPa": 84, "Young's_modulus_in_GPa": 218}, "notes_on_the_results": {"notes": ["Elastic constants in GPa (atoms relaxed under strains of about 2%): C₁₁ = 480, C₁₂ = 28.2, C₄₄ = 37.2.", "A polycrystal, by Hill's mean: bulk modulus 179 GPa, shear modulus 84.2 GPa, Young's modulus 218 GPa, Poisson's ratio 0.30. The crystal is so anisotropic that the mean is only a rough guide, since Reuss's and Voigt's bounds put the shear modulus between 55.8 and 113 GPa."]}, "run_times": {"this_calculation": ["The learned potential PET-OMat, finite-difference Hessian to precondition DFT's relaxation, 2 runs (7 atoms): 4 to 5 s each on 4 vCPUs (AMD EPYC).", "VASP, r²SCAN relaxation in a fixed cell for the elastic constants, 2 runs (7 atoms, 17×17×17 k-mesh, 3 steps): 9.3 min each on 16 vCPUs (AMD EPYC).", "Together these used 5.0 vCPU-hours."]}}